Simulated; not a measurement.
{"formula": "CaAu2In3", "space_group": "Pmc2_1", "property": "orbital make-up of the electronic states", "method": {"name": "r²SCAN, with Löwdin's projections of the states", "program": "our DFT code", "known_error": "In our tests on 61 crystals, our DFT code and VASP agreed within 0.05 eV on a centre and 1 point on a share nine times in ten, but another choice of orbitals often changes a share by 10 to 60% of itself, and typically moves a centre by 0.1 eV, or by 0.3 for an early metal's d and 0.7 for a metal's p."}, "notes": ["Our DFT code projects the states on free atoms' orbitals, made orthogonal by Löwdin's method, and our own script averages over energy, so counts and shares are approximate.", "A shell's centre is the mean energy of the middle 80% of its filled states, over all its element's atoms, and its marks are the means around their 10% and 90% points. Its count includes its share of the bonds, so a formally empty shell has one too.", "Energies are from the Fermi level, and states are counted down to −12 eV, or −17 for In 5s and In 5p. A shell may have gaps between its marks, so its centre is a mean and needn't be a level. Weight in a distant band can pull a mark far out, and the centre too.", "Densities of states are of both spins, and are converged to about 5%, except beside narrow peaks and in dips. Those at the Fermi level are averaged over about 0.1 eV, so beside a steep edge they take in its tail.", "The rest of the states lies in shells that aren't named, such as most elements' outer s, or in no orbital, as between the atoms. Most metals' empty p shells aren't projected on, so their neighbours' counts and shares take in part of that weight.", "The empty d shell of Ca is projected on for the shares, and not for the counts.", "The d shell of Ca is wide enough to take in part of the neighbours' states, so its weight at the Fermi level can be too high.", "These states are calculated without spin–orbit coupling, which would split Au 5d and In 5p."], "values": {"filled_shells": {"Au 5d": {"electrons_per_atom": 9.6, "centre_eV": -5.04, "lower_mark_eV": -5.9, "upper_mark_eV": -4.1}, "In 5s": {"electrons_per_atom": 1.3, "centre_eV": -5.35, "lower_mark_eV": -8.6, "upper_mark_eV": -1.4}, "In 5p": {"electrons_per_atom": 2.2, "centre_eV": -3.28, "lower_mark_eV": -7.3, "upper_mark_eV": -0.5}}, "states_at_the_fermi_level_per_eV_per_atom": 0.31, "mean_states_per_eV_per_atom_in_ranges_from_the_fermi_level": {"−1.5 to 0 eV": 0.38, "−0.3 to 0 eV": 0.35, "0 to 0.3 eV": 0.29, "0 to 1.5 eV": 0.37}, "shares_at_the_fermi_level_percent": {"In 5p": 57, "Ca 3d": 14, "In 5s": 10, "Au 5d": 6, "the rest": 13}, "states_at_the_fermi_level_per_eV_per_atom_of_its_element": {"Ca 3d": 0.25, "Au 5d": 0.057, "In 5s": 0.062, "In 5p": 0.35}}, "structure": {"cell": {"a": 4.345, "b": 8.368, "c": 7.605}, "sites": [["Ca", "2a", 0, 0.0855, 0], ["Au", "2a", 0, 0.388, 0.2296], ["Au", "2b", 0.5, 0.1228, 0.7113], ["In", "2a", 0, 0.3098, 0.6004], ["In", "2b", 0.5, 0.1922, 0.3307], ["In", "2b", 0.5, 0.4102, 0.9403]], "relaxed_in": "r²SCAN", "starting_structure": "a calculated one from the Alexandria database"}, "ground_state": {"method": "r²SCAN", "program": "our DFT code", "energy_above_hull_meV_per_atom": 32, "magnetic_order": "none"}, "notes_on_the_results": {"notes": ["Within 1.5 eV of the Fermi level the density of states, per eV and atom and averaged over about 0.1 eV, is highest (0.46) at +0.85 eV. Within 1.5 eV of the Fermi level it is lowest (0.28) at +0.10 eV."]}, "run_times": {"this_property": ["Our DFT code, r²SCAN single point with density of states, 2 runs (12 atoms, 200 k-points, 1,080-point k-mesh for the density of states): 66 to 71 s each on 16 vCPUs (AMD EPYC).", "Of these, the runs added for the analysis of the shells (methods run: r²SCAN) used 18 vCPU-minutes.", "Of these, the runs added for the analysis of the Fermi level (methods run: r²SCAN) used 19 vCPU-minutes.", "A calculation may also rest on runs that weren't added for it."]}}